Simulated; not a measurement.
{"formula": "In2S3", "space_group": "Cmc2_1", "property": "dielectric response", "method": {"name": "r²SCAN perturbation theory for the field, and r²SCAN+rVV10 finite displacements for the vibrations, at 0 K", "program": "dft", "known_error": "In our tests against measurements, in r²SCAN, electronic permittivities of main-group and closed-shell compounds were typically 4% too high (65 crystals), and static ones under 20 were 4% off (85, mostly measured at room temperature)."}, "notes": ["The indices and the reflectance, at normal incidence, hold well below the gap and above the vibrations, and the polarisability is by Clausius and Mossotti's relation. A single permittivity is a mean over directions, and the single index and the reflectance follow from the mean electronic permittivity. The principal indices are listed lowest first, and the birefringence is their spread.", "Tensors have x along a and y in the plane of a and b, and a Born tensor is that of the atom at its site's listed position, with a row for each direction of the field. An element's sites are numbered in the structure's order.", "The listed frequencies are harmonic, at Γ and transverse, with each degenerate set given once. Stability away from Γ wasn't calculated.", "The static permittivity is for a cell that keeps its shape, so it leaves out any part from a piezoelectric strain.", "The remaining notes are on the crystal's structure and ground state.", "The gap in r²SCAN+rVV10 is typically 20 to 30% too narrow, by our tests."], "values": {"static_permittivity": 11.3, "electronic_permittivity": 6.24, "ionic_permittivity": 5.11, "refractive_index": 2.5, "principal_refractive_indices": [2.318, 2.55, 2.615], "birefringence": 0.297, "reflectance_below_the_gap": 0.183, "electronic_polarisability_Å3_per_formula_unit": 18.1, "static_permittivity_tensor": [[13.0, 0, 0], [0, 7.74, 0], [0, 0, 13.3]], "electronic_permittivity_tensor": [[6.5, 0, 0], [0, 5.38, 0], [0, 0, 6.84]], "born_charges_e": [{"site": "In1", "mean": 2.77, "tensor": [[2.99, 0, 0], [0, 2.01, -0.06], [0, -0.3, 3.31]]}, {"site": "In2", "mean": 3.48, "tensor": [[4.0, 0, 0], [0, 2.68, 0.44], [0, 0.18, 3.77]]}, {"site": "S1", "mean": -2.05, "tensor": [[-2.19, 0, 0], [0, -1.22, -0.4], [0, -0.35, -2.74]]}, {"site": "S2", "mean": -2.27, "tensor": [[-2.17, 0, 0], [0, -2.22, -0.3], [0, -0.38, -2.44]]}, {"site": "S3", "mean": -1.93, "tensor": [[-2.64, 0, 0], [0, -1.25, -0.11], [0, -0.27, -1.9]]}], "infrared_active_frequencies_cm-1": [43, 49, 78, 78, 106, 113, 157, 161, 184, 199, 211, 221, 236, 243, 257, 287, 291, 308, 310, 315, 360, 360], "permittivity_that_each_adds": [0.0, 0.0, 0.03, 0.0, 0.01, 0.38, 0.06, 0.97, 0.0, 0.97, 0.0, 0.35, 0.96, 0.54, 0.05, 0.13, 0.05, 0.06, 0.16, 0.23, 0.16, 0.0], "other_optical_frequencies_cm-1": [41, 71, 173, 244, 314], "highest_polar_longitudinal_frequency_cm-1": 381}, "measured": ["Measured on In2S3 (β, I41/amd): electronic permittivity 6.5 (300 K, n-type).", "Measured on In2S3 (I41/amd): electronic permittivity 6.5.", "Measured on In2S3 (tetragonal defect spinel, I41/amd): highest zone-centre phonon 367 cm⁻¹ (Raman scattering).", "Measured on In2S3 (beta, I41/amd): highest zone-centre phonon 368 cm⁻¹ (300 K, Raman).", "Measured on In2S3 (γ, P-3m1): refractive index 2.84 (300 K, Sb-doped).", "Measured on In2S3 (γ, P-3m1): refractive index 3.06 (300 K, As-doped).", "Measured on In2S3 (I41/amd): static permittivity 13.5.", "Measured on In2S3 (β, I41/amd): static permittivity 13.5 (300 K, n-type)."], "structure": {"cell": {"a": 3.947, "b": 18.92, "c": 6.377}, "sites": [["In", "4a", 0, 0.1125, 0], ["In", "4a", 0, 0.3326, 0.0503], ["S", "4a", 0, 0.1019, 0.3769], ["S", "4a", 0, 0.2262, 0.7887], ["S", "4a", 0, 0.4382, 0.3229]], "relaxed_in": "r²SCAN+rVV10", "starting_structure": "a calculated one from the Alexandria database"}, "ground_state": {"method": "r²SCAN+rVV10", "program": "dft", "energy_above_hull_meV_per_atom": 20, "magnetic_order": "none"}, "notes_on_the_results": {"notes": ["Light that passes straight through the layers has indices of 2.550 and 2.615, which differ by 0.065.", "For a field straight across the layers the static permittivity is 7.74. Of the 5.11 that the ions add to the mean permittivity, 0.97 comes from the vibration at 199 cm⁻¹ (kinetic energy 79% S and 21% In), 0.97 from that at 161 cm⁻¹ (90% S and 10% In) and 0.96 from that at 236 cm⁻¹ (81% S and 19% In). The lowest vibration that adds 0.1 or more is at 113 cm⁻¹ (71% In and 29% S), and adds 0.38. The polar vibrations' mean frequency, weighted by what each adds and taken over inverse squares, is 192 cm⁻¹. That leaves out those under 113 cm⁻¹, which together add only 0.04.", "The lowest optical vibration's kinetic energy is 80% In and 20% S, and the highest one's 90% S and 10% In.", "The remaining notes are on the crystal's structure and ground state.", "The crystal lies 20 meV per atom above another structure of this formula, a measured one (COD 4000813) in space group I4_1/amd."]}, "run_times": {"this_property": ["r²SCAN+rVV10 finite-difference Γ-point phonons with their ground state (10 atoms, 60 k-points): 48 s on 16 vCPUs (AMD EPYC).", "r²SCAN DFPT permittivity and Born charges with their ground state (10 atoms, 60 k-points, further k-points of its own for the field's response): 35 s on 16 vCPUs (AMD EPYC).", "Together these used 22 vCPU-minutes."]}}